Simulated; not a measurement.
{"film": "amorphous Ga–Zn oxide (Ga:Zn = 5:1)", "defect": "an oxygen vacancy", "method": "Plane-wave PAW DFT in VASP 6.6.1, with the potentials In_d, Ga_d_GW, Zn, O and H, at 450 eV, in a periodic amorphous cell of about 72 metal atoms, made self-consistent at the one k-point (¼, ¼, ¼). Each run begins with a rough one in PBEsol, which in a charged cell gives a BRMIX warning, as it starts from neutral atoms. Every run is a single point at a structure that r²SCAN relaxed in our DFT code, in a cell that a learned potential had quenched. A defect's structure is a minimum from a search about one site. It needn't be the lowest there, nor its charge the stable one. The cell has one defect for about 100 O, and a uniform background cancels any charge. Its O are matched to the perfect film's by the least movement, which also names any vacant site, and a distance from the defect is from the nearest of that site and its H. r²SCAN and LAK are meta-GGAs, and HSE06 is a screened hybrid. A shift is a core electron's binding energy, as XPS sees it, less its element's mean in the perfect cell. An initial-state shift has no hole, and is that of the depth of r²SCAN's 1s level, for the metals too. A shift with the hole comes from the cost in total energy of taking an electron from one atom's O 1s, In 3d, Ga 2p or Zn 2p shell and out of the cell, while the valence electrons relax, without spin, and the atoms and the other core electrons are held. That cost less the 1s level's depth is set against its mean over eight O, or two atoms of that metal, drawn at random from the perfect cell, and the difference is added to the initial-state shift. A defect's cell is aligned with the perfect one on the levels of the half of the atoms that lie furthest from the defect. The atoms described are any hydroxyl's O, the nearest metal to any H on metal and, where electrons are trapped, the nearby metal or pair of metals whose spheres gain most s electrons in r²SCAN. Beside an H, those must also match the metals that hold the electrons in our DFT code. If that leaves no O or no metal, the most changed one is added, which is that within 4 Å whose 1s level the defect moves most, up or down. In, Ga and Zn count as bonded to O within 2.65, 2.35 and 2.5 Å, and to H within 2.45, 2.2 and 2.25, and H to O within 1.3.", "film's_making": "The film is modelled by 8 cubic, periodic and stoichiometric cells of 174 atoms, with no surface and no hydrogen of their own. A learned potential cooled each from a melt, at 10 K/ps from 1,900 to 700 K, at no pressure. r²SCAN relaxed the cells to zero pressure, though a cube keeps a shear stress of about 1 GPa, and aged them: it put a vacancy (neutral, and +2) or a proton at each O, or a hydride beside each metal atom, relaxed, undid that and relaxed again, and kept any form that was over 0.04 eV lower with no O–O or metal–metal bond. A wider search can still find lower ones. A sputtered or ALD film isn't made so, and its structure may differ.", "known_errors": "An initial-state shift can have the wrong sign beside a defect: in our first 450 or so defects, r²SCAN's hole added 0.4 to 1.0 eV at a hydroxyl, and took 0.3 to 1.0 eV from a metal with trapped electrons, 0.2 ± 0.1 from a hydride's metal and 0.1 ± 0.2 from an O beside a vacancy. Beside a charged defect that was alone, with no free carriers, the shifts would be roughly 0.2 eV higher for each positive charge and lower for each negative one, which can be 100% of them, and that isn't added. The few drawn atoms leave the zero of the shifts with a hole unsure by about 0.04 eV, or 8% of a shift of 0.5 eV. In five defects' cells, a cutoff of 600 eV or four k-points moved r²SCAN's shifts by at most 0.01 eV, or 2% of their mean size. Between gases, such shifts were within about 5% of those of PySCF with all electrons, though each metal had only two or three gases. No larger cell was tried, and no second code has repeated a film.", "lab_check": "Against hydroxyls' measured O 1s shifts in eight crystalline hydroxides and oxyhydroxides, r²SCAN's were 14% (0.16 eV) off on average, mostly too small, which passes our bar of 25%. LAK's and HSE06's were 12% off. In amorphous InGaZnO₄, ZnGa₂O₄ and ZnAl₂O₄, seven separations of O 1s from a metal's line, less the same in that metal's own oxide, were 92% (0.23 eV) off in r²SCAN, which misses that bar, though the sources themselves scatter by 0.1 to 0.3 eV. The shifts of metal–metal bonds in GaSe and InSe had the right sign and were 33% too small, but are too few for a test. No shift at a vacancy or a hydride was checked.", "series": "XPS shifts: oxygen vacancies in amorphous Ga–Zn oxide (Ga:Zn = 5:1)", "cell": {"name": "cell 3, site 162", "atoms_with_no_defect": "Ga60 Zn12 O102", "side_Å": 12.83, "film's_density_g/cm³": 5.2}, "charge": "0", "metals_about_the_vacant_site_in_the_perfect_film": "Ga3", "atoms_within_4_Å_of_the_defect_or_described_below,_by_their_numbers_in_this_cell,_xyz_in_Å": "the vacant site: 0.00 0.00 0.00; Ga 57: -1.18 0.00 -1.15; Ga 16: 0.89 1.36 0.30; O 148: -1.77 -1.04 0.31; Ga 23: -0.22 -1.78 1.08; O 96: 0.90 -1.94 -0.53; O 126: -2.27 1.47 -0.59; O 165: 0.92 -1.01 2.42; Zn 66: 2.31 -0.90 -1.33; O 75: -0.28 2.48 1.44; O 77: -0.69 1.33 -2.61; Ga 2: -2.02 1.97 1.14; O 161: 1.22 2.74 -1.05; O 91: -1.66 -0.95 -2.70; O 113: -2.09 0.76 2.56; O 162: 2.45 2.18 1.11; Ga 0: 1.06 2.00 -2.69; O 102: 2.22 0.50 -2.74; O 104: 3.55 -0.40 0.11; Ga 52: -2.90 -0.89 1.92; O 122: -1.56 -2.04 2.64; O 159: -0.48 -3.69 0.79; Ga 50: 0.77 -3.56 -1.42; Ga 56: -2.16 2.65 -2.06", "atoms": [{"line": "O 1s of atom 122", "is": "the most changed O within 4 Å", "neighbours_(and_how_many_O_each_metal_has)": "Ga at 1.91 Å (5 O), Zn at 1.92 Å (5 O), Ga at 2.07 Å (5 O), Zn at 2.13 Å (5 O)", "from_the_defect_Å": 3.68, "in_the_perfect_film": "Ga at 1.88 Å (5 O), Zn at 1.91 Å (4 O), Ga at 2.01 Å (5 O)", "moved_from_there_Å": 0.55, "initial-state_shift_in_r²SCAN_eV": -1.01, "of_which_the_change_from_the_perfect_film_eV": -0.38, "shift_with_the_hole_eV": {"r²SCAN": -1.16, "LAK": -1.23, "HSE06": -1.21}}, {"line": "Ga 2p of atom 16", "is": "a metal with a share of the trapped electrons", "neighbours": "O at 1.94, 1.96 and 1.98 Å; nearest metal Ga at 2.87 Å", "from_the_defect_Å": 1.65, "in_the_perfect_film": "O at 1.87, 1.89, 1.95, 1.96 and 2.05 Å; nearest metal Ga at 2.98 Å", "moved_from_there_Å": 0.77, "s_electrons_gained_in_r²SCAN": 0.24, "initial-state_shift_in_r²SCAN_eV": -0.24, "of_which_the_change_from_the_perfect_film_eV": -0.23, "shift_with_the_hole_eV": {"r²SCAN": -0.78, "LAK": -0.75, "HSE06": -0.82}}], "other_atoms_within_4_Å": {"columns": "the atom (and its neighbours), its distance from the defect in Å, its initial-state shift in r²SCAN, and the change in that from the perfect film, in eV", "rows": ["Ga 57 (4 O, was 5 O) 1.65 0.00 0.25", "O 148 (Ga3) 2.08 -0.23 0.26", "Ga 23 (5 O) 2.10 -0.03 0.13", "O 96 (Ga2Zn) 2.20 -0.20 0.07", "O 126 (Ga3) 2.76 0.00 -0.21", "O 165 (Ga2Zn) 2.78 -0.18 0.09", "Zn 66 (4 O) 2.81 0.22 0.15", "O 75 (Ga3, was Ga3Zn) 2.89 0.36 -0.37", "O 77 (Ga4) 3.01 0.20 -0.13", "Ga 2 (4 O) 3.04 -0.05 -0.21", "O 161 (Ga3) 3.18 -0.50 -0.01", "O 91 (Ga2Zn) 3.31 -0.39 -0.19", "O 113 (Ga3Zn) 3.39 -0.13 0.03", "O 162 (Ga3) 3.46 -0.40 -0.05", "Ga 0 (4 O) 3.52 -0.30 -0.12", "O 102 (Ga2Zn) 3.56 0.34 -0.01", "O 104 (Ga2Zn) 3.58 0.30 -0.17", "Ga 52 (5 O) 3.59 -0.12 -0.07", "O 159 (Ga3) 3.80 0.14 0.14", "Ga 50 (4 O) 3.91 -0.11 -0.12", "Ga 56 (5 O) 3.99 -0.37 -0.02"]}, "initial-state_shifts_in_r²SCAN_of_the_cell's_101_O": {"mean_change_from_the_perfect_film_of_the_14_within_4_Å_eV": -0.07, "greatest_eV": {"here": 0.89, "at_the_same_sites_in_the_perfect_film": 0.97}, "number_over_+0.8_eV": {"here": 4, "at_the_same_sites_in_the_perfect_film": 2}}, "mean_seconds_for_one_hole_on_16_vCPUs,_with_the_last_two_starting_from_r²SCAN's_orbitals": {"the start in PBEsol": 241, "r²SCAN": 338, "LAK": 331, "HSE06": 2584}, "run_times": ["r²SCAN ground state, with core levels and field gradients, in VASP, 2 runs (173 to 174 atoms): 604 to 633 s each on 16 vCPUs (Intel Xeon).", "single points with a core hole in r²SCAN, then LAK, then HSE06, in VASP, 2 runs (173 atoms): 3,027 to 3,966 s each on 16 vCPUs (Intel Xeon).", "LAK ground state, with core levels and field gradients, in VASP (173 atoms): 794 s on 16 vCPUs (AMD EPYC).", "HSE06 ground state, with core levels and field gradients, in VASP (173 atoms): 3,189 s on 16 vCPUs (AMD EPYC)."]}